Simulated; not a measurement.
{"formula": "Si", "space_group": "Fd-3m", "property": "band gap under pressure", "method": {"name": "r²SCAN, from cells of slightly less and more volume with the shape and atoms relaxed, at 0 K", "program": "dft", "known_error": "In our tests of r²SCAN on nine mostly stiff crystals without moments, the gap's dE/d ln V was on average 1.0 eV from the measured one and its dE/dP 7 meV per GPa, though a soft crystal's error per GPa can be many times that."}, "caution": "Some of these results are doubtful; see the notes after them.", "values": {"gap_slope_with_pressure_meV_per_GPa": -18.2, "gap_slope_with_log_volume_eV": 1.76, "least_direct_gap_slope_with_log_volume_eV": -0.42, "hydrostatic_bulk_modulus_GPa": 97.0}, "measured": ["The measured bulk modulus is 97.8 GPa, at 298 K (quoted by Lin et al., arXiv:2412.18482, 2024).", "Crystals usually soften as they warm, so a modulus that is measured at room temperature tends to lie below the true one at 0 K.", "Measured: bulk modulus 99 GPa (diamond).", "Measured: bulk modulus 98 GPa (diamond).", "Measured: bulk modulus 99 GPa (experimental reference value).", "Measured: pressure slope of the gap -14 meV/GPa.", "Measured: pressure slope of the gap -14.1 meV/GPa.", "Measured: pressure slope of the gap -14.4 meV/GPa (298 K, indirect gap)."], "structure": {"origin_choice": 2, "cell": {"a": 5.444}, "sites": [["Si", "8a", 0.125, 0.125, 0.125]], "relaxed_in": "r²SCAN", "starting_structure": "a measured one from the Crystallography Open Database"}, "ground_state": {"method": "r²SCAN", "program": "dft", "energy_above_hull_meV_per_atom": 0, "band_gap_eV": 0.77, "magnetic_order": "none"}, "notes_on_the_results": {"notes": ["With 2% less and more volume (steps of 0.02 in ln V), and the shape and atoms relaxed, the pressure changes by +2.02 and −1.86 GPa, which is a bulk modulus of 97.0 GPa.", "The r²SCAN gap changes by −36 meV when squeezed and by +35 meV when stretched, so dE/d ln V is 1.76 eV and dE/dP is −18.2 meV per GPa.", "The least direct gap changes by +8 meV when squeezed and by −9 meV when stretched, so its dE/d ln V is −0.42 eV and its dE/dP is 4.4 meV per GPa.", "A slope of under 1 eV in the volume is within the method's error, so even its sign is unsure.", "The remaining notes are on the crystal's structure and ground state.", "At its size, the gap in r²SCAN is typically 20 to 40% too narrow, by our tests, and can be under half the real one."]}, "run_times": {"this_property": ["r²SCAN relaxation in a fixed cell, 3 runs (2 atoms, 1,024 k-points, 1 step): 1 to 2 s each on 4 vCPUs, summing to 5 s.", "r²SCAN single point with band energies, 3 runs (2 atoms, 8×8×8 k-mesh, bands at 34 k-points): 1 s each on 4 vCPUs (AMD EPYC), summing to 3 s.", "Together these used 32 vCPU-seconds."]}}